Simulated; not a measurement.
{"material": "KTa₀.₅Nb₀.₅O₃/YLuO₃ on NdScO₃(001)", "family": "junctions of perovskite oxides", "design": {"substrate": "NdScO3", "face": "001", "first": "KTa0.5Nb0.5O3", "second": "YLuO3"}, "junction": "KTa₀.₅Nb₀.₅O₃/YLuO₃ on NdScO₃(001)", "structure": "perovskite", "substrate": "NdScO₃", "face": "(001)", "method": {"program": "dft", "version": "0.2.0 for most permittivities and relaxations of superlattices", "settings": "PAW at 520 eV. Each layer is relaxed in r²SCAN as a strained bulk crystal. Its band edges are those of a dielectric-dependent hybrid, which is PBE0 with its share of exact exchange set once to the inverse of the layer's electronic permittivity in r²SCAN. r²SCAN adds the shifts from a finer k-mesh and from spin–orbit coupling. The potentials at the atoms of an r²SCAN superlattice line up the two layers, whose middles are held while the interfaces relax, and the barriers are the mean of its two interfaces'."}, "check_against_measurements": {"summary": "The barrier for holes was compared with five measured junctions (Schafranek et al., 2011; Treske et al., 2015; Baniecki et al., 2017; Kim et al., 2019; Hoffmann et al., 2026), which are too few for a verdict. Two of the five are photoemission values that their authors think 0.3 and 0.4 eV too small, and two more junctions were left out since laboratories disagree. Its mean error was 0.58 eV in a value, more than the measured values' mean size of 0.34 eV, and 0.43 eV in a change between two junctions, which beats predicting no change (0.73 eV) only through one of the five. Two barriers calculated as 1.1 eV were measured as 0.16 and 0.30 eV, and one calculated as −0.54 eV as 0.15 eV. HSE06, which hadn't been chosen beforehand, did better on the same five, with 0.37 eV in a value and 0.16 eV in a change. The barrier for electrons did worse than predicting no change, with a mean error of 1.2 eV on six junctions, whose values were derived from valence offsets and gaps, or from tunnelling fits that their authors call underestimates (Kim et al., 2017 and 2019; Cho et al., 2021). Alloys and the gaps are unchecked.", "properties": {"barrier for holes": {"bar": "missed, with too few cases, an error in a change of 0.43 eV, against a bar of 0.35 and 0.73 for predicting no change, and an error in a value of 0.58 eV, against a bar of 0.17", "least_change_taken_as_resolved": "0.75 eV"}}, "failed": {"barrier for electrons": "an error in a change of 0.83 eV, against a bar of 0.13 and 0.27 for predicting no change"}}, "warnings": "An alloy is one small ordered cell, the interfaces are undoped, and the atoms don't vibrate. Whether a layer could be grown, or would relax its strain, separate or take another structure, is untested. Each bulk layer keeps a centre of inversion, so a ferroelectric is calculated unpolarised. The superlattice's free planes can polarise. In five junctions with a titanate, barring their moves in the plane changed the r²SCAN line-up by up to 0.05 eV. Relaxed in the DFT code's r²SCAN, eleven alloys' lattice constants lay from 0.1% below to 0.8% above the interpolated ones, so an alloy's strains can be out by that much. Two B cations in equal amounts are in rock-salt order, whose gap may be far from a random alloy's. The layers share an AO plane at one interface and a BO₂ plane at the other, and the barriers are the mean of the two. Those planes leave no charge even where the cations' valences differ, so any electron gas is left out.", "definitions": "The barrier for electrons is the second layer's conduction edge less the first's, and that for holes is the first's valence edge less the second's. Of the four methods, the last is the result, and the only one that the check against measurements speaks of. The substrate only sets the lattice in the plane. Strain is positive under tension, against a lattice that in an alloy is interpolated linearly between calculated ones.", "barriers_from_the_first_layer_into_the_second_eV": {"r²SCAN": {"electrons": 3.235, "holes": -0.722}, "HSE06": {"electrons": 3.199, "holes": -0.403}, "dielectric-dependent hybrid": {"electrons": 3.323, "holes": -0.093}, "that hybrid with spin–orbit coupling": {"electrons": 3.4, "holes": -0.282}}, "calculated_alignment": "staggered (type II)", "layers": [{"material": "KTa₀.₅Nb₀.₅O₃", "is_an_ordered_model_of_an_alloy": true, "strains_along_the_cell_vectors_in_the_plane_percent": [0.64, 0.64], "principal_strains_in_the_plane_percent": [0.64, 0.64], "strain_along_the_growth_percent": -0.23, "mean_bonds_A": {"Ta–O": 2.002, "Nb–O": 2.005}, "mean_B_O_B_angles_degrees": {"in the plane": 180.0, "across the plane": 180.0}, "electronic_permittivity_r2scan": 5.33, "share_of_exact_exchange": 0.188, "orbitals_of_the_edges_r2scan": {"valence": {"O 2p": 1.0}, "conduction": {"Ta 5d": 0.422, "Nb 4d": 0.573}}, "gap_eV": {"r²SCAN": 2.199, "HSE06": 3.111, "dielectric-dependent hybrid": 3.325, "that hybrid with spin–orbit coupling": 3.246}, "structure_before_relaxing_A": {"symbols": ["O", "O", "O", "O", "O", "O", "O", "O", "O", "O", "O", "O", "Ta", "Nb", "Nb", "Ta", "K", "K", "K", "K"], "cell": [[5.683, 0.0, 0.0], [0.0, 5.683, 0.0], [0.0, 0.0, 7.955608]], "positions": [[1.278675, 1.562825, -0.198892], [4.120175, 1.278675, 0.198892], [1.562825, 4.404325, -0.198892], [4.404325, 4.120175, 0.198892], [0.284148, 0.0, 1.988902], [2.557352, 2.8415, 1.988902], [1.278675, 1.562825, 4.176696], [4.120175, 1.278675, 3.778912], [1.562825, 4.404325, 4.176696], [4.404325, 4.120175, 3.778912], [-0.284148, 0.0, 5.966706], [3.125648, 2.8415, 5.966706], [0.0, 0.0, 0.0], [2.8415, 2.8415, 0.0], [0.0, 0.0, 3.977804], [2.8415, 2.8415, 3.977804], [2.8415, 0.0, 1.988902], [0.0, 2.8415, 1.988902], [2.8415, 0.0, 5.966706], [0.0, 2.8415, 5.966706]]}, "structure_after_relaxing_A": {"symbols": ["O", "O", "O", "O", "O", "O", "O", "O", "O", "O", "O", "O", "Ta", "Nb", "Nb", "Ta", "K", "K", "K", "K"], "cell": [[5.683, 0.0, 0.0], [0.0, 5.683, 0.0], [-1.8e-05, 0.0, 7.96802]], "positions": [[1.418931, 1.418921, 7.968004], [4.264079, 1.418949, 1.5e-05], [1.418903, 4.264051, 7.968005], [4.26405, 4.264079, 1.6e-05], [9e-06, -0.0, 1.991742], [2.841482, 2.8415, 1.992268], [1.422569, 1.422551, 3.984025], [4.26044, 1.422579, 3.983994], [1.422541, 4.260421, 3.984026], [4.260412, 4.260449, 3.983995], [5.682972, 0.0, 5.976278], [2.8415, 2.8415, 5.975752], [0.0, -0.0, -0.0], [2.8415, 2.8415, -0.0], [-9e-06, -0.0, 3.98401], [2.841491, 2.8415, 3.98401], [2.841479, -6e-06, 1.992011], [1.1e-05, 2.841494, 1.991999], [2.841502, 6e-06, 5.976009], [-3e-05, 2.841506, 5.976021]]}}, {"material": "YLuO₃", "is_an_ordered_model_of_an_alloy": false, "strains_along_the_cell_vectors_in_the_plane_percent": [-1.23, -1.23], "principal_strains_in_the_plane_percent": [-1.23, -1.23], "strain_along_the_growth_percent": 2.2, "mean_bonds_A": {"Lu–O": 2.203}, "warning": "The spin–orbit shift of a valence edge with Lu 4f in it is r²SCAN's, and is too large. In LaLuO₃ the DFT code gives 0.21 eV in r²SCAN, and 0.04 eV in the hybrid itself.", "mean_B_O_B_angles_degrees": {"in the plane": 136.1, "across the plane": 131.8}, "electronic_permittivity_r2scan": 4.13, "share_of_exact_exchange": 0.242, "orbitals_of_the_edges_r2scan": {"valence": {"O 2p": 0.709, "Lu 5p": 0.009, "Lu 4f": 0.281}, "conduction": {"O 2s": 0.199, "O 2p": 0.045, "Lu 5s": 0.011, "Lu 6s": 0.161, "Lu 5d": 0.058, "Y 4s": 0.011, "Y 5s": 0.316, "Y 4d": 0.199}}, "gap_eV": {"r²SCAN": 4.712, "HSE06": 5.907, "dielectric-dependent hybrid": 6.555, "that hybrid with spin–orbit coupling": 6.363}, "structure_before_relaxing_A": {"symbols": ["O", "O", "O", "O", "O", "O", "O", "O", "O", "O", "O", "O", "Lu", "Lu", "Lu", "Lu", "Y", "Y", "Y", "Y"], "cell": [[5.683, 0.0, 0.0], [0.0, 5.683, 0.0], [0.0, 0.0, 8.197844]], "positions": [[1.278675, 1.562825, -0.204956], [4.120175, 1.278675, 0.204956], [1.562825, 4.404325, -0.204956], [4.404325, 4.120175, 0.204956], [0.284137, 0.0, 2.049461], [2.557363, 2.8415, 2.049461], [1.278675, 1.562825, 4.303878], [4.120175, 1.278675, 3.893966], [1.562825, 4.404325, 4.303878], [4.404325, 4.120175, 3.893966], [-0.284137, 0.0, 6.148383], [3.125637, 2.8415, 6.148383], [0.0, 0.0, 0.0], [2.8415, 2.8415, 0.0], [0.0, 0.0, 4.098922], [2.8415, 2.8415, 4.098922], [2.8415, 0.0, 2.049461], [0.0, 2.8415, 2.049461], [2.8415, 0.0, 6.148383], [0.0, 2.8415, 6.148383]]}, "structure_after_relaxing_A": {"symbols": ["O", "O", "O", "O", "O", "O", "O", "O", "O", "O", "O", "O", "Lu", "Lu", "Lu", "Lu", "Y", "Y", "Y", "Y"], "cell": [[5.683, 0.0, 0.0], [0.0, 5.683, 0.0], [0.0, 0.0, 8.315872]], "positions": [[1.091902, 1.751072, 7.654287], [3.933402, 1.090428, 0.661586], [1.749598, 4.592572, 7.654287], [4.591098, 3.931928, 0.661586], [0.830845, 0.418555, 2.078968], [2.010655, 3.260055, 2.078968], [1.091902, 1.751072, 4.819522], [3.933402, 1.090428, 3.496351], [1.749598, 4.592572, 4.819522], [4.591098, 3.931928, 3.496351], [4.852155, -0.418555, 6.236904], [3.672345, 2.422945, 6.236904], [0.0, -0.0, -0.0], [2.8415, 2.8415, -0.0], [-0.0, -0.0, 4.157936], [2.8415, 2.8415, 4.157936], [2.963136, -0.30155, 2.078968], [-0.121636, 2.53995, 2.078968], [2.719864, 0.30155, 6.236904], [0.121636, 3.14305, 6.236904]]}}], "superlattice": {"thicknesses_A": {"KTa₀.₅Nb₀.₅O₃": 21.9, "YLuO₃": 27.0}, "atoms_held": [1, 3, 6, 8, 11, 14, 17, 20, 23, 26, 29, 31, 34, 36, 39, 42, 45, 48, 51, 53, 56, 59, 63, 66, 70, 73, 76, 79, 82, 85, 89, 92, 95, 98, 102, 105, 108, 111, 115, 118], "structure_before_relaxing_A": {"symbols": ["O", "O", "O", "O", "O", "O", "O", "O", "O", "O", "O", "O", "O", "O", "O", "O", "O", "O", "O", "O", "O", "O", "O", "O", "O", "O", "O", "O", "O", "O", "O", "O", "O", "Ta", "Ta", "Ta", "Nb", "Nb", "Nb", "Nb", "Nb", "Ta", "Ta", "Ta", "K", "K", "K", "K", "K", "K", "K", "K", "K", "K", "K", "O", "O", "O", "O", "O", "O", "O", "O", "O", "O", "O", "O", "O", "O", "O", "O", "O", "O", "O", "O", "O", "O", "O", "O", "O", "O", "O", "O", "O", "O", "O", "O", "O", "O", "O", "O", "O", "O", "O", "Lu", "Lu", "Lu", "Lu", "Lu", "Lu", "Lu", "Lu", "Lu", "Lu", "Lu", "Lu", "Lu", "Y", "Y", "Y", "Y", "Y", "Y", "Y", "Y", "Y", "Y", "Y", "Y", "Y"], "cell": [[5.683, 0.0, 0.0], [0.0, 5.683, 0.0], [-5e-05, 0.0, 48.938639]], "positions": [[1.4189, 1.418921, 48.938623], [1.418931, 1.418921, 7.968004], [1.418913, 1.418921, 15.936024], [4.264061, 1.418949, 7.968035], [4.264043, 1.418949, 15.936055], [1.418872, 4.264051, 48.938624], [1.418903, 4.264051, 7.968005], [1.418885, 4.264051, 15.936025], [4.264032, 4.264079, 7.968036], [4.264014, 4.264079, 15.936056], [9e-06, 0.0, 1.991742], [-9e-06, 0.0, 9.959762], [5.682973, 0.0, 17.927782], [2.841482, 2.8415, 1.992268], [2.841464, 2.8415, 9.960288], [2.841446, 2.8415, 17.928308], [1.422569, 1.422551, 3.984025], [1.422551, 1.422551, 11.952045], [1.422533, 1.422551, 19.920065], [4.26044, 1.422579, 3.983994], [4.260422, 1.422579, 11.952014], [4.260404, 1.422579, 19.920034], [1.422541, 4.260421, 3.984026], [1.422523, 4.260421, 11.952046], [1.422505, 4.260421, 19.920066], [4.260412, 4.260449, 3.983995], [4.260394, 4.260449, 11.952015], [4.260376, 4.260449, 19.920035], [5.682972, 0.0, 5.976278], [5.682954, 0.0, 13.944298], [2.8415, 2.8415, 5.975752], [2.841482, 2.8415, 13.943772], [2.841464, 2.8415, 21.911792], [0.0, 0.0, -0.0], [5.682982, 0.0, 7.96802], [5.682964, 0.0, 15.93604], [2.841482, 2.8415, 7.96802], [2.841464, 2.8415, 15.93604], [5.682991, 0.0, 3.98401], [5.682973, 0.0, 11.95203], [5.682955, 0.0, 19.92005], [2.841491, 2.8415, 3.98401], [2.841473, 2.8415, 11.95203], [2.841455, 2.8415, 19.92005], [2.841479, 5.682994, 1.992011], [2.841461, 5.682994, 9.960031], [2.841443, 5.682994, 17.928051], [1.1e-05, 2.841494, 1.991999], [-7e-06, 2.841494, 9.960019], [5.682975, 2.841494, 17.928039], [2.841502, 6e-06, 5.976009], [2.841484, 6e-06, 13.944029], [5.68297, 2.841506, 5.976021], [5.682952, 2.841506, 13.944041], [5.682934, 2.841506, 21.912061], [1.091852, 1.751072, 23.329438], [1.091852, 1.751072, 31.64531], [1.091852, 1.751072, 39.961182], [3.933352, 1.090428, 24.652609], [3.933352, 1.090428, 32.968481], [3.933352, 1.090428, 41.284353], [3.933402, 1.090428, 0.661586], [1.749549, 4.592572, 23.329438], [1.749549, 4.592572, 31.64531], [1.749549, 4.592572, 39.961182], [4.591048, 3.931928, 24.652609], [4.591048, 3.931928, 32.968481], [4.591048, 3.931928, 41.284353], [4.591098, 3.931928, 0.661586], [0.830795, 0.418555, 26.069991], [0.830795, 0.418555, 34.385863], [0.830795, 0.418555, 42.701735], [2.010606, 3.260055, 26.069991], [2.010606, 3.260055, 34.385863], [2.010606, 3.260055, 42.701735], [1.091852, 1.751072, 28.810545], [1.091852, 1.751072, 37.126417], [1.091852, 1.751072, 45.442289], [3.933352, 1.090428, 27.487374], [3.933352, 1.090428, 35.803246], [3.933352, 1.090428, 44.119118], [1.749549, 4.592572, 28.810545], [1.749549, 4.592572, 37.126417], [1.749549, 4.592572, 45.442289], [4.591048, 3.931928, 27.487374], [4.591048, 3.931928, 35.803246], [4.591048, 3.931928, 44.119118], [4.852105, 5.264445, 21.912055], [4.852105, 5.264445, 30.227927], [4.852105, 5.264445, 38.543799], [4.852105, 5.264445, 46.859671], [3.672296, 2.422945, 30.227927], [3.672296, 2.422945, 38.543799], [3.672296, 2.422945, 46.859671], [5.68295, 0.0, 23.991023], [5.68295, 0.0, 32.306895], [5.68295, 0.0, 40.622767], [2.84145, 2.8415, 23.991023], [2.84145, 2.8415, 32.306895], [2.84145, 2.8415, 40.622767], [2.8415, 2.8415, -0.0], [5.68295, 0.0, 28.148959], [5.68295, 0.0, 36.464831], [5.68295, 0.0, 44.780703], [2.84145, 2.8415, 28.148959], [2.84145, 2.8415, 36.464831], [2.84145, 2.8415, 44.780703], [2.963086, 5.38145, 26.069991], [2.963086, 5.38145, 34.385863], [2.963086, 5.38145, 42.701735], [5.561315, 2.53995, 26.069991], [5.561315, 2.53995, 34.385863], [5.561314, 2.53995, 42.701735], [2.719814, 0.30155, 21.912055], [2.719814, 0.30155, 30.227927], [2.719814, 0.30155, 38.543799], [2.719814, 0.30155, 46.859671], [0.121587, 3.14305, 30.227927], [0.121587, 3.14305, 38.543799], [0.121587, 3.14305, 46.859671]]}, "structure_after_relaxing_A": {"symbols": ["O", "O", "O", "O", "O", "O", "O", "O", "O", "O", "O", "O", "O", "O", "O", "O", "O", "O", "O", "O", "O", "O", "O", "O", "O", "O", "O", "O", "O", "O", "O", "O", "O", "Ta", "Ta", "Ta", "Nb", "Nb", "Nb", "Nb", "Nb", "Ta", "Ta", "Ta", "K", "K", "K", "K", "K", "K", "K", "K", "K", "K", "K", "O", "O", "O", "O", "O", "O", "O", "O", "O", "O", "O", "O", "O", "O", "O", "O", "O", "O", "O", "O", "O", "O", "O", "O", "O", "O", "O", "O", "O", "O", "O", "O", "O", "O", "O", "O", "O", "O", "O", "Lu", "Lu", "Lu", "Lu", "Lu", "Lu", "Lu", "Lu", "Lu", "Lu", "Lu", "Lu", "Lu", "Y", "Y", "Y", "Y", "Y", "Y", "Y", "Y", "Y", "Y", "Y", "Y", "Y"], "cell": [[5.683, 0.0, 0.0], [0.0, 5.683, 0.0], [-5e-05, 0.0, 48.938639]], "positions": [[1.073255, 1.51559, 48.364858], [1.418931, 1.418921, 7.968004], [1.386904, 1.419697, 15.908472], [4.264061, 1.418949, 7.968035], [4.231309, 1.432798, 15.971467], [1.5705, 4.5272, 48.28225], [1.418903, 4.264051, 7.968005], [1.386534, 4.26832, 15.898792], [4.264032, 4.264079, 7.968036], [4.225115, 4.264355, 15.961488], [0.123448, -0.011062, 1.886382], [-9e-06, 0.0, 9.959762], [5.770341, -0.017674, 17.926782], [2.749988, 2.867655, 2.079846], [2.841464, 2.8415, 9.960288], [2.705875, 2.858585, 17.929374], [1.427608, 1.4044, 4.029889], [1.422551, 1.422551, 11.952045], [1.404356, 1.43111, 20.121607], [4.267627, 1.413178, 3.962632], [4.260422, 1.422579, 11.952014], [4.212313, 1.376088, 19.6924], [1.405043, 4.267025, 4.029995], [1.422523, 4.260421, 11.952046], [1.607808, 4.432171, 20.228404], [4.282772, 4.272436, 3.964851], [4.260394, 4.260449, 11.952015], [4.35361, 4.201785, 19.743501], [5.668319, -0.006351, 5.968833], [5.682954, 0.0, 13.944298], [2.854729, 2.856289, 5.997583], [2.841482, 2.8415, 13.943772], [3.231272, 2.622232, 21.754846], [-0.116053, -0.04318, -0.061854], [5.682982, 0.0, 7.96802], [5.781068, 0.006765, 15.941188], [2.841482, 2.8415, 7.96802], [2.926485, 2.852802, 15.935234], [5.69837, -0.128882, 4.006872], [5.682973, 0.0, 11.95203], [5.597732, 0.149495, 19.944133], [2.844326, 2.70692, 3.970679], [2.841473, 2.8415, 11.95203], [2.884361, 3.01277, 19.925873], [2.822346, 5.603386, 2.077225], [2.841461, 5.682994, 9.960031], [2.833747, 5.719256, 17.878515], [0.014356, 2.739668, 2.072863], [-7e-06, 2.841494, 9.960019], [5.711159, 2.864403, 17.879284], [2.847532, -0.036062, 5.996535], [2.841484, 6e-06, 13.944029], [5.682951, 2.804354, 5.994258], [5.682952, 2.841506, 13.944041], [5.725555, 3.033438, 21.927388], [1.409473, 1.530062, 23.309267], [1.091852, 1.751072, 31.64531], [1.090264, 1.754803, 39.957426], [4.167809, 1.169328, 24.593166], [3.933352, 1.090428, 32.968481], [3.948267, 1.122098, 41.29428], [3.93477, 0.914693, 0.002017], [2.068875, 4.70613, 23.466922], [1.749549, 4.592572, 31.64531], [1.72607, 4.585457, 39.938218], [4.659277, 3.957354, 24.659363], [4.591048, 3.931928, 32.968481], [4.547912, 3.981181, 41.326432], [4.747329, 3.876413, 0.01451], [0.925978, 0.412852, 26.081894], [0.830795, 0.418555, 34.385863], [0.872435, 0.456373, 42.686221], [2.032756, 3.26417, 26.052625], [2.010606, 3.260055, 34.385863], [1.986755, 3.284459, 42.685536], [1.119848, 1.737002, 28.81163], [1.091852, 1.751072, 37.126417], [1.093943, 1.78408, 45.509391], [3.997948, 1.12768, 27.406356], [3.933352, 1.090428, 35.803246], [4.013551, 1.14769, 44.087108], [1.729998, 4.553456, 28.853835], [1.749549, 4.592572, 37.126417], [1.901067, 4.709271, 45.338992], [4.580503, 3.96442, 27.456524], [4.591048, 3.931928, 35.803246], [4.624125, 3.944716, 44.170581], [5.111812, 5.687643, 21.810431], [4.853346, 5.265435, 30.219576], [4.852105, 5.264445, 38.543799], [5.001512, 5.361537, 46.830467], [3.68256, 2.417061, 30.21624], [3.672296, 2.422945, 38.543799], [3.567391, 2.483754, 46.78061], [5.874289, -0.054527, 24.038556], [5.68295, 0.0, 32.306895], [5.686653, 0.010487, 40.621732], [2.859262, 2.83644, 24.046839], [2.84145, 2.8415, 32.306895], [2.827458, 2.853955, 40.623853], [2.867401, 2.861123, -0.067906], [5.715925, -0.005399, 28.136478], [5.68295, 0.0, 36.464831], [5.761252, 0.01666, 44.738143], [2.85423, 2.846639, 28.131919], [2.84145, 2.8415, 36.464831], [2.802908, 2.849335, 44.731232], [3.079627, 5.389418, 25.948794], [2.963086, 5.38145, 34.385863], [2.997626, 5.395421, 42.732976], [5.560543, 2.519981, 26.079177], [5.561315, 2.53995, 34.385863], [5.524846, 2.550069, 42.699007], [2.73205, 0.365998, 21.927209], [2.720638, 0.297037, 30.231225], [2.719814, 0.30155, 38.543799], [2.747506, 0.32476, 46.892868], [0.139312, 3.145093, 30.221333], [0.121587, 3.14305, 38.543799], [0.001536, 3.120618, 46.905566]]}}, "run_times": ["r²SCAN relaxation of a strained layer in the DFT code, 4 runs (20 atoms): 31 to 74 s each on 16 vCPUs (AMD EPYC, Intel Xeon).", "r²SCAN bands and permittivity of a strained layer in the DFT code, 2 runs (20 atoms): 64 to 111 s each on 16 vCPUs (AMD EPYC, Intel Xeon).", "r²SCAN, HSE06, dielectric-dependent hybrid and spin–orbit levels of a strained layer in the DFT code, 2 runs (20 atoms): 129 to 300 s each on 16 vCPUs (Intel Xeon).", "r²SCAN relaxation of the superlattice (120 atoms): 605 s on 16 vCPUs (AMD EPYC)."]}